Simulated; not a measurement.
{"formula": "Ba3(BO3)2", "space_group": "R-3c", "property": "Seebeck coefficient against doping and temperature", "of": {"carriers": "holes"}, "method": {"name": "Boltzmann equation at a constant relaxation time, on HSE06's bands with spin–orbit coupling, as our own script fitted them to its levels and r²SCAN's", "program": "The DFT code and BoltzTraP2 26.3.1", "known_error": "In our only tests with gaps over 1 eV in r²SCAN, on three oxides and TiCoSb, whose gaps reach 2.2 eV, it fell short of all 14 measured coefficients, typically by a third."}, "notes": ["BoltzTraP2 interpolated the bands from 122 k-points that symmetry leaves distinct, and misses further points near the edges by about 3 meV.", "Each mass is that of one parabolic band with as many holes and the same conductivity or Seebeck coefficient.", "The values without an axis are for grains of all orientations side by side.", "While one sign of carrier conducts, the coefficient depends on how the relaxation time changes with energy, and not on its length. The second set of values has scattering in proportion to the density of states, which in doped crystals missed measurements by more, nearly always falling short, and sometimes had the wrong sign.", "Doping only moves the Fermi level in the static crystal's bands, which is crude at 10²¹ per cm³. Phonon drag and polarons are left out, and whether the crystal can be so doped or so heated isn't calculated.", "The remaining notes are on the crystal's structure and ground state.", "The gap in r²SCAN is typically 20 to 30% too narrow, by our tests."], "caution": "Some of these results are doubtful; see the notes after them.", "structure": {"cell": {"a": 9.518, "c": 13.515}, "sites": [["Ba", "18e", 0.3487, 0, 0.25], ["B", "12c", 0, 0, 0.114], ["O", "36f", 0.0059, 0.1491, 0.3864]], "relaxed_in": "r²SCAN", "starting_structure": "a calculated one from the Materials Project"}, "values": {"net_doping_per_cm3": [1e+18, 1e+19, 1e+20, 1e+21], "seebeck_coefficient_microvolt_per_K": {"300 K": [876, 678, 480, 282], "600 K": [915, 717, 518, 319], "900 K": [922, 723, 525, 324]}, "seebeck_coefficient_with_scattering_by_density_of_states_microvolt_per_K": {"300 K": [921, 723, 525, 331], "600 K": [963, 765, 566, 366], "900 K": [955, 757, 558, 358]}, "seebeck_coefficient_by_axis_microvolt_per_K": {"a": {"300 K": [898, 700, 502, 305], "600 K": [929, 730, 532, 332], "900 K": [929, 730, 532, 331]}, "c": {"300 K": [819, 620, 422, 220], "600 K": [842, 644, 445, 244], "900 K": [866, 668, 470, 270]}}, "conductivity_over_relaxation_time_1e18_per_ohm_m_s": {"300 K": [0.0017, 0.017, 0.17, 1.7], "600 K": [0.0017, 0.017, 0.17, 1.7], "900 K": [0.0017, 0.017, 0.17, 1.7]}, "conductivity_over_relaxation_time_by_axis_1e18_per_ohm_m_s": {"a": {"300 K": [0.0019, 0.019, 0.19, 1.9], "600 K": [0.0022, 0.022, 0.22, 2.2], "900 K": [0.0022, 0.022, 0.22, 2.2]}, "c": {"300 K": [0.0014, 0.014, 0.14, 1.3], "600 K": [0.00081, 0.0081, 0.08, 0.76], "900 K": [0.00057, 0.0057, 0.057, 0.54]}}, "fermi_level_below_the_valence_band_top_eV": {"300 K": [-0.21, -0.16, -0.1, -0.03], "600 K": [-0.46, -0.34, -0.22, -0.1], "900 K": [-0.71, -0.53, -0.35, -0.17]}, "conductivity_mass_in_electron_masses": {"300 K": [16, 16, 16, 17], "600 K": [16, 16, 16, 16], "900 K": [17, 17, 17, 17]}, "seebeck_mass_in_electron_masses": {"300 K": [19, 19, 19, 19], "600 K": [13, 13, 13, 13], "900 K": [9.2, 9.2, 9.2, 8.9]}, "highest_power_factor_over_relaxation_time_1e10_W_per_m_K2_s": {"300 K": 14, "600 K": 17, "900 K": 17}, "doping_at_that_power_factor_per_cm3": {"300 K": 1e+21, "600 K": 1e+21, "900 K": 1e+21}, "seebeck_coefficient_at_that_power_factor_microvolt_per_K": {"300 K": 282, "600 K": 319, "900 K": 324}, "gap_of_these_bands_eV": 6.02}, "ground_state": {"method": "r²SCAN", "program": "dft", "energy_above_hull_meV_per_atom": 7, "magnetic_order": "none"}, "notes_on_the_results": {"notes": ["The holes are so heavy that they may hop rather than move in bands, which the calculation assumes.", "The bands are r²SCAN's, corrected by a fit to HSE06's own levels at 36 k-points. Near the edges the fit misses a point that is left out of it by about 4 meV, on average.", "The bands have a gap of 6.02 eV, against a gap of 4.93 eV in r²SCAN with spin–orbit coupling.", "Within 0.3 eV of their top, the valence bands have maxima at the zone-boundary point k = (0, 0.5, 1) (one valley), at the zone-boundary point k = (0, 0, 1.5) (one valley, 0.01 eV lower) and at a point near k = (0.32, 0.37, 0.5) (6 valleys, 0.07 eV lower). Here k is in the reciprocal axes of the conventional cell. Valleys with a barrier of under 15 meV between them count as one.", "The highest power factor is sought among the dopings of 10¹⁷ to 10²¹ per cm³ that give the coefficient the carriers' own sign, and leave the Fermi level within 0.5 eV of the gap. At 300, 600 and 900 K it is still rising at one of those limits.", "The remaining notes are on the crystal's structure and ground state.", "The crystal lies 7 meV per atom above another structure of this formula, one from our own calculations in space group C2/c."]}, "run_times": {"this_property": ["r²SCAN+SOC single point with band energies, 7 runs (22 atoms, 32 k-points): from 8 s (bands at 6 k-points) to 43 s (bands at 52 k-points) on 16 vCPUs (AMD EPYC), summing to 2.8 min.", "Gaussian-process model of a hybrid's correction to the bands, 3 runs: 1 to 3 s each on 4 vCPUs (Intel Xeon), summing to 5 s.", "HSE06+SOC single point with band energies, 4 runs (22 atoms, 3×3×3 k-mesh, light settings): from 82 s (bands at 6 k-points) to 2.9 min (bands at 9 k-points) on 32 vCPUs, summing to 9.3 min.", "BoltzTraP2, band interpolation and Boltzmann transport (22 atoms, 24 bands, 122 irreducible k-points): 6 s on 4 vCPUs (Intel Xeon).", "BoltzTraP2, band interpolation and search for valleys (22 atoms, 24 bands, 122 irreducible k-points): 2 s on 4 vCPUs (Intel Xeon).", "Together these used 5.7 vCPU-hours."]}}